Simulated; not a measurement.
{"formula": "Nb2AuN", "space_group": "Cmcm", "property": "optical response and colour of a metal", "method": {"name": "r²SCAN", "program": "dft", "known_error": "In our tests on 21 metals, its reflectance near 633 nm missed the measured one by 4 percentage points in the median, but by 19 to 28 in copper, TiN and AuAl₂, and in an earlier test by 38 in VN."}, "notes": ["The spectrum is that of independent particles, without local fields or spin–orbit coupling. The free electrons' damping isn't calculated, but taken as 0.1 eV. The transitions between bands are smeared by 0.1 eV, and their lifetimes, which would smooth peaks and dips, are left out.", "A reflectance is a flat surface's at normal incidence, and the colour is that of its mirror reflection in daylight. They and ε are means over polarisations. The film is free-standing and has that mean ε, and the sunlight is AM1.5G. The sphere is far smaller than the wavelength, and a value for a range is a mean over photon energy. The dip is the lowest clear local minimum from 390 to 750 nm, and its place is only rough.", "r²SCAN puts the filled d bands of Au too high, so any transitions from them begin too low, in a true metal by some tenths of an eV.", "The lowest plasmon is taken as the first energy at which ε₁ rises through zero with an ε₂ under 2, or under 5 if that zero is sharp. The strongest peak of energy loss can lie far higher. Over 8 eV ε₁ often grazes zero, so the plasmon can be many eV wide, and another zero could have counted. Its energy hasn't been tested against measurement."], "values": {"unscreened_plasma_energy_of_free_electrons_eV": 3.79, "least_unscreened_plasma_energy_over_polarisations_eV": 2.12, "polarisation_of_plasmon_and_onset": "along a", "lowest_plasmon_eV": 14.92, "interband_onset_eV": null, "reflectance_percent": {"450 nm": 53, "550 nm": 58, "633 nm": 59, "650 nm": 59}, "permittivity_at_633_nm": {"ε1": 0.48, "ε2": 28}, "dip_in_reflectance": {"wavelength_nm": 430, "reflectance_percent": 52}, "interband_ε2": {"0.5 eV": 72, "0.75 eV": 53, "1 eV": 32, "1.25 eV": 31, "1.5 eV": 34, "2 eV": 28, "3 eV": 18, "5 eV": 8.2}, "colour_CIELAB": {"L*": 80, "a*": 1, "b*": 4, "C*": 4}, "sunlight_absorbed_by_an_opaque_piece_percent": 40, "daylight_through_a_10_nm_film_percent": 18, "width_of_hyperbolic_range_eV": 0.0, "absorption_of_a_small_sphere_in_water_um2_per_um3": {"400 to 700 nm": 12, "700 to 1350 nm": 4.2}, "mean_interband_ε2_from_800_to_2500_nm": 41}, "structure": {"cell": {"a": 3.031, "b": 17.071, "c": 4.425}, "sites": [["Nb", "4c", 0, 0.1128, 0.25], ["Nb", "4c", 0, 0.2924, 0.25], ["Au", "4c", 0, 0.4547, 0.25], ["N", "4c", 0, 0.7008, 0.25]], "relaxed_in": "r²SCAN", "starting_structure": "a calculated one from the Alexandria database"}, "ground_state": {"method": "r²SCAN", "program": "dft", "energy_above_hull_meV_per_atom": 59, "magnetic_order": "none"}, "notes_on_the_results": {"notes": ["The free electrons' plasma energy is 3.79 eV (4.6 along a, 2.1 along b and 4.2 along c). The plasmon is given for light polarised along a, where the crystal conducts best. That polarisation's ε₁ first rises through zero at 1.30 eV, but with an ε₂ of 25 that is too damped to count as a plasmon. The lowest zero that is sharp, or has little loss, is the plasmon at 14.92 eV.", "For light polarised along a, the ε₂ of the transitions between bands is already over 1 at 0.3 eV, the lowest energy that is looked at, so no onset is given. A clear window, in which it stays under 1 just above the plasmon, is looked for only where the plasmon lies under 5 eV.", "At 633 nm, by axis, ε is 5.2 + 27i along a, −5.1 + 30i along b and 1.3 + 27i along c. Depending on the polarisation, it reflects 56% along a, 63% along b and 57% along c, a contrast of 8 points by the unrounded values.", "The absorption of a small sphere of it in water has no strong, clear peak between 0.5 and 5 eV, but rises to 58 μm² per μm³ by 5 eV. The sphere's plasmon needs ε₁ near −3.5 and a small ε₂.", "From 1.70 eV to 3.28 eV, ε₁ is negative for one polarisation and positive for another, and that is the widest of several such stretches. But to count as hyperbolic it has to be larger in size than ε₂ in both, and no such range is 0.05 eV wide. Within that stretch it comes nearest at 3.04 eV, where ε is −5.9 + 18i along a, 0.98 + 21i along b and 3.8 + 16i along c."]}, "run_times": {"this_property": ["r²SCAN single point with independent-particle optics (8 atoms, 560 k-points, 280-point k-mesh for the optics, 107 bands, k·p interpolation between the k-points): 81 s on 4 vCPUs (Intel Xeon)."]}}